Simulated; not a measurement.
{"formula": "LiP5", "space_group": "Pna2_1", "property": "electric field gradients and quadrupole couplings", "method": {"name": "r²SCAN", "program": "dft", "known_error": "In our tests on 74 crystals, 83 quadrupole couplings of various elements lay typically 10% from the measured ones, and within 25% four times in five, though small ones can be far off."}, "notes": ["The gradients are for atoms at rest. Vzz is the tensor's principal value of largest size. A coupling is the size of eQVzz/h, for the isotope's tabulated quadrupole moment Q (Stone, IAEA, INDC(NDS)-0833, 2021). A site's number counts its element's sites in the structure's order.", "The remaining notes are on the crystal's structure and ground state.", "The gap in r²SCAN is typically 20 to 30% too narrow, by our tests."], "caution": "Some of these results are doubtful; see the notes after them.", "structure": {"cell": {"a": 10.52, "b": 6.689, "c": 6.588}, "sites": [["Li", "4a", 0.0781, 0.0373, 0], ["P", "4a", 0.0854, 0.5836, 0.3738], ["P", "4a", 0.0927, 0.5953, 0.858], ["P", "4a", 0.1304, 0.1105, 0.6306], ["P", "4a", 0.1915, 0.4459, 0.1154], ["P", "4a", 0.1919, 0.4214, 0.6154]], "relaxed_in": "r²SCAN", "starting_structure": "a measured one from the Crystallography Open Database"}, "values": {"sites": {"Li": {"Vzz_1e21_V_per_m2": 0.139, "asymmetry": 0.64, "Vzz_axis": "at 80° to its shortest bond (to P)", "isotope": "7Li", "quadrupole_coupling_size_MHz": 0.134, "highest_NQR_line_MHz": 0.071}, "P1": {"Vzz_1e21_V_per_m2": -7.71, "asymmetry": 0.08}, "P2": {"Vzz_1e21_V_per_m2": -7.43, "asymmetry": 0.08}, "P3": {"Vzz_1e21_V_per_m2": -12.0, "asymmetry": 0.83}, "P4": {"Vzz_1e21_V_per_m2": -8.47, "asymmetry": 0.13}, "P5": {"Vzz_1e21_V_per_m2": -9.59, "asymmetry": 0.1}}}, "ground_state": {"method": "r²SCAN", "program": "dft", "energy_above_hull_meV_per_atom": 13, "magnetic_order": "none"}, "notes_on_the_results": {"notes": ["Where the asymmetry is near 1, Vzz's sign and axis say little."]}, "run_times": {"this_property": ["r²SCAN single point with electric field gradients (24 atoms, 90 k-points): 6 s on 16 vCPUs (AMD EPYC)."]}}